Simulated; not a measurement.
{"material": "amorphous In₅₄Ga₃₆W₁₀ oxide", "family": "amorphous oxide semiconductors", "design": {"base": "In", "second": "W", "second_percent": 10, "third": "Ga", "third_percent": 36, "fourth": null, "fourth_percent": 0}, "nominal_atomic_percent": {"Ga": 13.58, "In": 20.38, "O": 62.26, "W": 3.77}, "method": "The learned potential PET-MAD-S 1.6 cooled 6 melts of about 100 atoms (starting temperature 3300 to 3700 K) at 72 to 81 K/ps, with its pressure corrected to DFT's, to 45% of their starting temperature, and then to 300 K in a few ps. r²SCAN+rVV10 then relaxed each glass's atoms and volume at 0 K. Springs kept the hot anions from pairing. So fast a quench leaves more disorder than a real glass has, and the composition may really crystallise or unmix. VASP then calculated the cells in r²SCAN+rVV10 at one k-point, without spin. A cell counts as relaxed if no force is over 0.15 eV/Å. A learned potential proposes how the ions follow a strain or a field, and directions in which it slides are pinned. That can leave one cell's modulus a fifth too high. The moduli are Voigt's averages, an upper bound. Neighbours are counted within 1.32 times the cation's usual distance to its three nearest anions, and their means are over the cations. The mean bond length averages each kind of bond's median. The formation energy is from the elements' crystals and molecules, whose runs had their own cutoff and k-meshes, with no correction. The electrons' responses are plain r²SCAN's. ε∞ is from our DFT code, by perturbation theory on a 3×3×3 mesh, with the cells as VASP had relaxed them. The ions' part of κ is VASP's, with Born charges from a finite field at one k-point. The spectrum is VASP's, of independent electrons on a 3×3×3 mesh, with the empty bands raised by HSE06's shift. Tauc's line is fitted where α is 30,000 to 200,000 per cm, and no gap is given where it ends well below the cells' lowest transitions. The index is at 633 nm, from our DFT code's ε∞, with that spectrum's dispersion.", "check_against_measurements": {"summary": "Against measurements on dense films and bulk glasses of oxides and oxynitrides, this method's mean error, and its root-mean-square error in a change, were: density 1% low and 5% (45 cases); Young's modulus 18% low and 21% (29 cases); index 1% high and 3% (34 cases); dielectric constant κ 3% low and 37% (76 cases); Tauc gap 13% low and 23% (31 cases, and 1 with no value). Over amorphous materials of all sorts, they were 1% high and 2% for 50 bond lengths, and 1% high and 13% for 53 coordination numbers. No formation energy or thermal conductivity was compared. Those cases had ε∞ from VASP's finite field at one k-point, so the index and κ with our DFT code's ε∞ haven't been compared with measurements.", "properties": {"density": {"bar": "met", "least_change_taken_as_resolved": "12%"}, "Young's modulus": {"bar": "missed, with an error in a change of 21% (23% among films), against a bar of 11% and 64% for predicting no change", "least_change_taken_as_resolved": "26%"}, "refractive index": {"bar": "missed, with an error in a change of 4.1% among films, against a bar of 3.5% and 19% for predicting no change", "least_change_taken_as_resolved": "7%"}, "dielectric constant κ": {"bar": "missed, with an error in a change of 37% (45% among films), against a bar of 15% and 90% for predicting no change", "least_change_taken_as_resolved": "57%"}, "mean bond length": {"bar": "missed, with an error in a change of 2.7% among films, against a bar of 2% and 22% for predicting no change", "least_change_taken_as_resolved": "4%"}, "mean coordination number": {"bar": "missed, with an error in a change of 13% (15% among films), against a bar of 10% and 69% for predicting no change", "least_change_taken_as_resolved": "17%"}}}, "density_g_per_cm3": {"mean": 6.406, "standard_error": 0.095, "cells": 6}, "youngs_modulus_gpa": {"mean": 104.599, "standard_error": 4.077, "cells": 6}, "refractive_index": {"mean": 2.082, "standard_error": 0.02, "cells": 4}, "static_dielectric_constant": {"mean": 15.618, "standard_error": 1.257, "cells": 4}, "tauc_gap_ev": {"mean": 3.217, "standard_error": 0.091, "cells": 4}, "mean_coordination": {"mean": 5.264, "standard_error": 0.067, "cells": 6}, "mean_bond_length_angstrom": {"mean": 2.044, "standard_error": 0.004, "cells": 6}, "formation_energy_ev_per_atom": {"mean": -1.927, "standard_error": 0.005, "cells": 6}, "reuss_lower_bound_on_youngs_modulus_gpa": 94.194, "neighbours": {"Ga": {"O": {"number": 4.622, "median_distance_angstrom": 1.894}}, "In": {"O": {"number": 5.664, "median_distance_angstrom": 2.155}}, "O": {"Ga": {"number": 1.011, "median_distance_angstrom": 1.894}, "In": {"number": 1.843, "median_distance_angstrom": 2.155}, "W": {"number": 0.333, "median_distance_angstrom": 1.881}}, "W": {"O": {"number": 5.435, "median_distance_angstrom": 1.881}}}, "spectrum": {"note": "Near and below the gap it includes the defect states that so fast a quench leaves.", "photon_energy_ev": [2.2, 2.7, 3.2, 3.7, 4.2, 4.7, 5.2, 5.7, 6.2], "epsilon_2": [0.0, 0.0, 0.034, 0.249, 0.781, 1.424, 2.059, 2.521, 2.847]}, "notes_on_the_results": {"remarks": ["HSE06's highest filled and lowest empty levels at Γ, which may be a defect's, lie 3.13, 3.28, 3.06, 2.96 eV apart in the cells. It puts the six levels on each side of the gap 1.10 eV further apart, on average, than r²SCAN does.", "Tauc's line is fitted to the cells' mean r²SCAN spectrum of independent electrons, raised by that much, where α is 30,000 to 200,000 cm⁻¹. α first reaches 10,000 cm⁻¹ at 3.55 eV and 100,000 cm⁻¹ at 4.45 eV.", "The cells' own indices are 2.089, 2.130, 2.070, 2.037, and those cells' mean density is 6.454 g/cm³."]}, "run_times": ["r²SCAN response to a field in our DFT code, 4 runs (97 to 101 atoms): 29 to 37 s each on one H100."]}